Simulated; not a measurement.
{"formula": "MgGa2S4", "space_group": "C2/c", "property": "relaxed structure and ground state", "method": {"name": "RPBE", "program": "dft", "in_general": "The crystal is relaxed with density functional theory in a plane-wave PAW code, using RPBE, a GGA functional, with spin. DFT starts from a learned potential's guess (PET-MAD or PET-OMat) where that lies near the starting structure, and from the starting structure too where the guess goes far. A few collinear magnetic orders are tried wherever a moment survives, and the relaxation keeps the starting symmetry unless such an order lowers it. All this is at 0 K, for perfectly ordered crystals, without zero-point energy, spin–orbit coupling, a Hubbard U or long-range dispersion forces."}, "structure": {"cell": {"a": 13.328, "b": 23.129, "c": 6.54, "beta": 107.95}, "sites": [["Mg", "4e", 0, 0.045, 0.25], ["Mg", "4e", 0, 0.2213, 0.25], ["Mg", "4e", 0, 0.8699, 0.25], ["Ga", "8f", 0.1895, 0.2997, 0.8562], ["Ga", "8f", 0.2183, 0.3742, 0.3907], ["Ga", "8f", 0.2239, 0.4596, 0.8927], ["S", "8f", 0.1011, 0.0442, 0.9766], ["S", "8f", 0.1037, 0.1344, 0.4776], ["S", "8f", 0.1196, 0.3048, 0.4937], ["S", "8f", 0.129, 0.2187, 0.998], ["S", "8f", 0.1398, 0.3825, 0.0119], ["S", "8f", 0.15, 0.4594, 0.5119]], "relaxed_in": "RPBE", "starting_structure": "a calculated one from the Materials Project", "before_relaxation": {"space_group": "C2/c", "cell": {"a": 12.826, "b": 22.622, "c": 6.414, "beta": 108.61}, "sites": [["Mg", "4e", 0, 0.0444, 0.25], ["Mg", "4e", 0, 0.2186, 0.25], ["Mg", "4e", 0, 0.8706, 0.25], ["Ga", "8f", 0.1857, 0.2995, 0.855], ["Ga", "8f", 0.2096, 0.3751, 0.3837], ["Ga", "8f", 0.2137, 0.4597, 0.8844], ["S", "8f", 0.1067, 0.0437, 0.9813], ["S", "8f", 0.1083, 0.1322, 0.481], ["S", "8f", 0.1168, 0.3023, 0.4896], ["S", "8f", 0.1277, 0.2167, 0.9953], ["S", "8f", 0.1288, 0.3819, 0.0024], ["S", "8f", 0.1364, 0.4594, 0.5014]]}}, "values": {"volume_Å3_per_atom": 22.83, "density_g_per_cm3": 3.03, "formation_energy_eV_per_atom": -0.863, "band_gap_eV": 1.97, "least_direct_gap_eV": 1.97, "magnetic_order": "none"}, "notes_on_the_results": {"notes": ["Relaxed MgGa₂S₄: space group C2/c, 42 atoms in the primitive cell, 22.83 Å³ per atom, 3.03 g/cm³", "Neighbours: Mg1 has 6 S (2 at 2.55, 2 at 2.65 and 2 at 2.67 Å) [MgS₆ octahedron, angles 78 to 102°]. Mg2 and Mg3 have 6 S at 2.57 to 2.84 Å [MgS₆ octahedron, uneven bonds, angles 80 to 97°]. Ga1, Ga2 and Ga3 have 4 S at 2.22 to 2.41 Å [GaS₄ tetrahedron, angles 98 to 118°]. S1 and S2 have 1 Ga at 2.22 to 2.27 Å and 3 Mg at 2.55 to 2.67 Å. S3 has 2 Ga at 2.27 and 2.30 Å (105° apart) and 1 Mg at 2.69 Å. S4 has 2 Ga at 2.34 and 2.35 Å (82° apart) and 2 Mg at 2.72 and 2.84 Å. S5 and S6 have 3 Ga at 2.36 to 2.41 Å. The shortest Ga–Ga distance is 3.09 Å and Mg–Mg 3.82 Å.", "Formation energy: −0.863 eV per atom, from hcp Mg (space group P6_3/mmc), α-Ga (space group Cmce) and orthorhombic S₈ (space group Fddd).", "Magnetism: no moments survive from a start with parallel spins.", "Band gap (RPBE): 1.97 eV, direct, at Γ."]}, "run_times": {"this_calculation": ["The learned potential PET-MAD, first guess at the structure, which DFT may not use (42 atoms): 14 s on 4 vCPUs (AMD EPYC).", "RPBE single point, 2 runs (42 atoms): 35 s (45 k-points) and 48 s (12 k-points, spin-polarised) on 16 vCPUs.", "RPBE relaxation (42 atoms, 12 k-points, 7 steps): 42 s on 16 vCPUs (AMD EPYC).", "RPBE single point with band energies, 2 runs (42 atoms, 12 k-points): 10 s (bands at 6 k-points) and 84 s (bands at 58 k-points) on 16 vCPUs.", "Together these used 59 vCPU-minutes."]}}